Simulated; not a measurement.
{"formula": "Th2Ge", "space_group": "I4/mcm", "property": "electric field gradients and quadrupole couplings", "method": {"name": "r²SCAN", "program": "dft", "known_error": "In our tests on 74 crystals, 83 quadrupole couplings of various elements lay typically 10% from the measured ones, and within 25% four times in five, though small ones can be far off."}, "notes": ["The gradients are for atoms at rest. Vzz is the tensor's principal value of largest size. A coupling is the size of eQVzz/h, for the isotope's tabulated quadrupole moment Q (Stone, IAEA, INDC(NDS)-0833, 2021).", "Spin–orbit coupling is left out, which can move the gradients at and beside Th. In our tests it moved some heavy elements' by next to nothing, and Bi's in Bi₂Se₃ by over half.", "We haven't compared a gradient at Th with measurement, so the known error doesn't cover it."], "caution": "Some of these results are doubtful; see the notes after them.", "values": {"sites": {"Th": {"Vzz_1e21_V_per_m2": -35.7, "asymmetry": 0.83, "isotope": "229Th", "quadrupole_coupling_size_MHz": 2681, "highest_NQR_line_MHz": 730}, "Ge": {"Vzz_1e21_V_per_m2": 13.5, "asymmetry": 0.0, "Vzz_axis": "along c (towards a neighbouring Ge)", "isotope": "73Ge", "quadrupole_coupling_size_MHz": 64.0, "highest_NQR_line_MHz": 10.7}}}, "structure": {"cell": {"a": 7.429, "c": 6.084}, "sites": [["Th", "8h", 0.1636, 0.6636, 0], ["Ge", "4a", 0, 0, 0.25]], "relaxed_in": "r²SCAN", "starting_structure": "a calculated one from the Materials Project"}, "ground_state": {"method": "r²SCAN", "program": "dft", "energy_above_hull_meV_per_atom": 0, "magnetic_order": "none"}, "notes_on_the_results": {"notes": ["By Löwdin's projections, Ge's p orbital along the axis of Vzz holds 0.82 electrons, and the two across it 1.05 each on average. These counts move charge from anions to cations, so they compare only between sites with like neighbours, and to about 0.03 electron. In our tests such counts followed large changes of a gradient, but not always those of about 10%.", "At Th, a coarser mesh of k-points may change the gradient by up to a quarter, or by 0.04 × 10²¹ V/m² where it is small.", "Where the asymmetry is near 1, Vzz's sign and axis say little."]}, "run_times": {"this_property": ["r²SCAN single point with electric field gradients (6 atoms, 14×14×14 k-mesh): 6 s on 16 vCPUs (AMD EPYC).", "r²SCAN single point with electric field gradients (6 atoms, 11×11×11 k-mesh): 16 s on 4 vCPUs (AMD EPYC).", "r²SCAN single point (6 atoms, 8×8×8 k-mesh): 9 s on 4 vCPUs (AMD EPYC).", "Together these used 3.3 vCPU-minutes."]}}